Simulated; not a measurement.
{"formula": "PbGd2F8", "space_group": "C2/m", "property": "magnetic ordering temperature, exchange couplings and magnons", "method": {"name": "r²SCAN fit to collinear orders' energies, with a classical Monte Carlo", "program": "The DFT code and UppASD 6.0.2", "known_error": "Our tests had too few crystals with such spins to give its error."}, "notes": ["These values belong to the calculated collinear order, which may well not be the real one, and another order would have others.", "The couplings are from the energies of collinear orders, with the relaxed crystal held. 16 runs were made, in cells of up to 22 atoms. The k-meshes have 30 to 72 points.", "The model leaves out anisotropy, which can hold a collinear order against a small gain.", "The Curie–Weiss temperature is much rougher than an ordering temperature, and can have the wrong sign where couplings compete.", "A coupling's neighbours are the number of such pairs that an atom of its first site has, on average.", "With the same couplings, quantum spins S would have mean-field and Curie–Weiss temperatures (S + 1)/S times as large as these classical ones.", "The model leaves out the spins' dipolar energy, which matters where they order at a few kelvin.", "The values leave out spin–orbit coupling.", "The remaining notes are on the crystal's structure and ground state.", "Without spin–orbit coupling, the gap in r²SCAN of a halide of Tl or Pb is typically about 10% too narrow.", "With spin–orbit coupling a gap in r²SCAN is usually too narrow, so it needn't be nearer the real one than the gap without.", "r²SCAN can choose the wrong magnetic order, or give one to a crystal that really has none."], "caution": "Some of these results are doubtful; see the notes after them.", "values": {"neel_temperature_K": null, "mean_field_temperature_K": null, "curie_weiss_temperature_K": -1.3, "model_keeps_the_order": false, "magnon_bandwidth_meV": null, "mean_spins_with_what_they_induce_μB": {"Gd": 7.0}, "chief_couplings": [{"pair": "Gd–Gd", "distance_Å": 3.72, "neighbours": 1, "spins": "opposed", "J_meV": -0.23}, {"pair": "Gd–Gd", "distance_Å": 3.81, "neighbours": 2, "spins": "opposed", "J_meV": -0.03}, {"pair": "Gd–Gd", "distance_Å": 4.28, "neighbours": 2, "spins": "parallel", "J_meV": -0.02}, {"pair": "Gd–Gd", "distance_Å": 5.15, "neighbours": 2, "spins": "opposed", "J_meV": 0.0}, {"pair": "Gd–Gd", "distance_Å": 6.29, "neighbours": 4, "spins": "parallel", "J_meV": 0.0}, {"pair": "Gd–Gd", "distance_Å": 6.71, "neighbours": 1, "spins": "opposed", "J_meV": 0.0}]}, "structure": {"cell": {"a": 7.014, "b": 10.435, "c": 4.283, "beta": 102.13}, "sites": [["Pb", "2a", 0, 0, 0], ["Gd", "4h", 0, 0.3215, 0.5], ["F", "4g", 0, 0.246, 0], ["F", "4i", 0.3782, 0, 0.2049], ["F", "8j", 0.1893, 0.1357, 0.5733]], "relaxed_in": "r²SCAN", "starting_structure": "a calculated one, made by putting other elements into a structure from the Materials Project or the Crystallography Open Database and relaxing it with the learned potential PET-OMat"}, "ground_state": {"method": "r²SCAN", "program": "dft", "energy_above_hull_meV_per_atom": 27, "magnetic_order": "antiferromagnetic", "kind_of_order_is_decided_in_this_method": false}, "notes_on_the_results": {"notes": ["They are fitted to E = −Σ J e·e over pairs of unit vectors, so a positive J favours parallel spins. There are 7 couplings, out to 6.7 Å, which take in those of longer bonds. Of the couplings, 1 is too small to tell from none, and taken as none. The fit has no separate term for one bond within that reach, at 6.26 Å, so its coupling is either missing or taken in by others. The fit misses the energies by 0.00 meV per spin, where those energies span 0.35 meV per spin.", "All of one atom's couplings add up to: Gd +0.26 meV. In such a sum each counts as positive where it favours this order. In the model, parallel spins lie 0.31 meV per spin above this order, with the structure held.", "Cooled in UppASD, the model ends in another collinear order, 0.04 meV per spin below this order. That gain is 23.6% of the cooled state's energy. In that state the Gd–Gd pairs at 4.28 Å that are parallel in this order have a mean cosine of −1.00, and the Gd–Gd pairs at 5.15 Å that are opposed in this order have a mean cosine of +1.00.", "In a classical Monte Carlo (UppASD) the cooled state orders at 0.56 K, against 1.3 K in mean field. Since that state isn't the collinear order that was calculated, neither of its temperatures is given as a value.", "The remaining notes are on the crystal's structure and ground state.", "The magnetic order is undecided, since the lowest states are too close to rank with confidence.", "The gap depends on the order: in r²SCAN and on the same k-points, another state, with a net moment of 14.0 μB per formula unit, has a gap that is 0.11 eV narrower."]}, "run_times": {"this_property": ["r²SCAN single point, 11 runs (spin-polarised): from 15 s (11 atoms, 72 k-points) to 39 s (22 atoms, 36 k-points) on 4 vCPUs (Intel Xeon), summing to 4.8 min.", "r²SCAN single point, 5 runs (22 atoms, spin-polarised): from 10 s (32 k-points) to 22 s (36 k-points) on 16 vCPUs (Intel Xeon), summing to 75 s.", "UppASD, classical Heisenberg Monte Carlo temperature scan with the model's ground state (2 spins and 12 couplings per cell, supercells of some thousands of spins): 25 s on 16 vCPUs (AMD EPYC).", "Together these used 46 vCPU-minutes."]}}